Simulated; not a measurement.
{"material": "TiCu on β-Ga₂O₃(010)", "family": "contacts to zinc oxide and gallium oxide", "design": {"semiconductor": "beta-Ga2O3", "face": "(010)", "contact": "TiCu"}, "name": "TiCu on β-Ga₂O₃(010)", "semiconductor": "beta-Ga2O3", "semiconductor_face": "(010)", "contact": "TiCu", "contact_structure": "relaxed from COD 1524654", "contact_space_group": "P4/nmm", "spin": "none, so any magnetic order is left out", "terminating_element": null, "segregated_element": null, "method": "Periodic cells of alternating semiconductor and contact, each with two interfaces and its own orientation of the contact, which takes the strain. The learned potential PET-MAD chose each cell's endings and arrangement. The DFT code then relaxed all but the semiconductor's middle in r²SCAN (PAW, 480 eV). A barrier joins r²SCAN's Fermi level to the bulk's HSE06 band edges through the electrostatic potential in that middle. It and the interface energy are means of the cell's two interfaces. The interface energy is against the bulk semiconductor and the strained contact, whose strain energy is the learned potential's, at the chemical potentials given, which are in the middle of any range that is left free, and against the pure element for any added atoms. That with no reservoir has each cell at the potentials that favour it least, of those that the two crystals allow. A relaxation has settled once its forces are under 0.12 eV/Å and the next step promises under 0.03 eV, or once they are under 0.35 eV/Å and two steps have gained under 0.03 eV.", "check_against_measurements": {"summary": "This method failed its comparison with measurements on such contacts. Against published electron barriers of 28 contacts on ZnO and β-Ga₂O₃, it was 0.57 eV off (root mean square), and 0.28 eV too low on average. The difference between two contacts was 0.75 eV off, which is worse than the 0.25 eV of predicting none, as it makes barriers vary with the metal far more than measured ones do. Compounds and interface energies are unchecked. That comparison came before the search was made to favour stoichiometric faces, and a rerun of most of its cases was still worse than predicting none. The calculated gaps of ZnO and β-Ga₂O₃ are only 2.50 and 4.19 eV, against a measured 3.35 (as quoted in Allen's thesis, University of Canterbury, 2008) and 4.88 (as quoted by Mock et al., Physical Review B 96, 245205, 2017), so hole barriers are probably too low. So these values are this method's, and aren't known to be a real contact's.", "properties": {}}, "notes": ["every interface is clean and at 0 K; the search lets the outer 3 to 4 Å of each crystal mix, which for a reactive metal can take up most or all of the contact, as that may be only 11 Å thick", "the search is short and can miss the lowest arrangement, and the barriers have no image lowering or band bending", "the k-mesh is shifted to leave out the zone's centre, so states at a band's very edge aren't sampled; a negative barrier means that the Fermi level lies in the band, and its size is rough", "in choosing the cells, any more or less O than a stoichiometric face has was priced at whichever end of the semiconductor's range of chemical potentials favours it least"], "caution": "Some of these results are doubtful; see the notes after them.", "electron_barrier_eV": 0.35, "hole_barrier_eV": 3.84, "hse06_band_gap_eV": 4.19, "interface_energy_J_per_m2": -2.26, "interface_energy_with_no_reservoir_J_per_m2": -0.67, "values_are": "means over the cells", "cells_without_a_result": 0, "barrier_standard_error_eV": 0.27, "barrier_standard_error_is": "from the 0.27 eV by which such a contact's cells usually scatter", "chemical_potentials_against_the_elements_eV": {"Ga": -2.61, "O": -1.74, "Ti": -0.15, "Cu": -0.15}, "cells": [{"contact_face": "(001)", "contact_strains_percent": [-4.0, -6.3], "area_angstrom2": 69.1, "formula": "Cu32Ga54O88Ti42", "electron_barrier_eV": 0.35, "hole_barrier_eV": 3.84, "interface_energy_J_per_m2": -2.26, "rough_electron_barriers_at_the_semiconductors_upper_and_lower_faces_from_the_field_in_its_middle_eV": [0.48, 0.21], "k_mesh": [6, 2, 1], "largest_force_eV_per_angstrom": 0.227, "relaxation_settled": true, "thickest_mixed_layer_angstrom": 2.5, "contact_atoms": 74, "contact_atoms_over_3.6_angstrom_from_the_semiconductors": 39, "structure_from_the_learned_potential": {"lattice_angstrom": [[5.808, 0.0, 0.0], [2.884, 11.902, 0.0], [3.045, 2.908, 36.802]], "species": ["Cu", "Cu", "Cu", "Cu", "Cu", "Cu", "Cu", "Cu", "Cu", "Cu", "Cu", "Cu", "Cu", "Cu", "Cu", "Cu", "Ti", "Ti", "Ti", "Ti", "Ti", "Ti", "O", "O", "O", "Ti", "O", "Ti", "O", "Ti", "Ga", "O", "O", "Ga", "Ga", "O", "Ga", "Ga", "O", "O", "O", "O", "O", "Ga", "O", "O", "O", "Ga", "O", "Ga", "Ga", "Ga", "Ga", "Ga", "Ga", "O", "O", "O", "O", "O", "O", "Ga", "Ga", "Ga", "Ga", "O", "O", "O", "O", "O", "O", "Ga", "Ga", "Ga", "Ga", "O", "O", "O", "O", "O", "O", "Ga", "Ga", "Ga", "Ga", "O", "O", "O", "O", "O", "O", "Ga", "Ga", "Ga", "Ga", "O", "O", "O", "O", "O", "O", "Ga", "Ga", "Ga", "Ga", "O", "O", "O", "O", "O", "O", "Ga", "Ga", "Ga", "Ga", "O", "O", "O", "O", "O", "O", "Ga", "Ga", "Ga", "Ga", "O", "O", "O", "O", "O", "O", "Ga", "Ga", "Ga", "Ga", "O", "O", "O", "O", "O", "O", "Ga", "Ga", "Ga", "O", "O", "O", "O", "O", "O", "Ga", "O", "O", "Ga", "Ga", "Ga", "O", "O", "O", "Ga", "Ti", "O", "Ga", "Ti", "Ti", "O", "Ti", "Ti", "O", "Ti", "O", "Ti", "O", "O", "Ti", "Ti", "Ti", "Ti", "Ti", "Ti", "Ti", "Ti", "Ti", "Ti", "Cu", "Cu", "Cu", "Cu", "Cu", "Cu", "Cu", "Cu", "Cu", "Cu", "Cu", "Cu", "Cu", "Cu", "Cu", "Cu", "Ti", "Ti", "Ti", "Ti", "Ti", "Ti", "Ti", "Ti", "Ti", "Ti", "Ti", "Ti", "Ti", "Ti", "Ti", "Ti"], "cartesian_positions_angstrom": [[2.901, 5.574, -15.196], [6.184, 5.211, -15.071], [5.95, 2.604, -15.117], [3.031, 8.255, -14.937], [5.902, 11.378, -14.847], [2.91, 11.695, -14.897], [5.779, 8.537, -14.797], [2.42, 3.233, -14.588], [4.12, 1.473, -13.948], [4.451, 4.09, -13.959], [4.611, 6.614, -13.718], [1.698, 1.204, -13.634], [7.144, 6.897, -13.696], [7.438, 9.915, -13.534], [4.196, 10.02, -13.572], [2.752, 5.216, -12.752], [6.446, 3.477, -12.624], [3.02, 8.112, -12.266], [5.625, 0.11, -12.268], [5.707, 11.479, -12.125], [5.852, 8.217, -11.947], [3.505, 2.924, -11.759], [5.38, 2.096, -11.566], [5.826, 4.674, -11.29], [4.26, 7.886, -10.812], [4.343, 5.86, -10.79], [4.257, 11.722, -10.727], [7.125, 5.973, -10.734], [7.171, 11.741, -10.701], [1.243, 1.738, -10.586], [7.378, 9.705, -10.532], [2.766, 6.145, -9.335], [2.804, 1.911, -9.317], [4.354, 0.914, -9.162], [3.098, 3.963, -9.167], [5.731, 5.933, -9.175], [4.299, 10.784, -9.075], [5.837, 7.914, -9.065], [2.707, 9.924, -9.03], [5.921, 1.894, -9.019], [5.9, 9.909, -8.987], [1.608, 3.857, -7.76], [4.534, 7.906, -7.646], [2.922, 7.051, -7.703], [4.37, 11.867, -7.586], [4.191, 3.986, -7.609], [4.305, 0.04, -7.564], [5.82, 4.842, -7.668], [7.135, 8.014, -7.576], [1.325, 1.88, -7.508], [7.303, 10.022, -7.492], [4.345, 10.809, -6.053], [4.335, 1.102, -6.052], [2.993, 4.104, -6.052], [5.711, 7.797, -6.049], [2.748, 9.92, -6.061], [5.928, 2.014, -6.054], [5.922, 9.821, -6.066], [2.75, 2.092, -6.122], [2.861, 6.023, -6.147], [5.866, 5.861, -6.129], [5.802, 4.873, -4.557], [2.89, 7.029, -4.557], [7.328, 10.013, -4.557], [1.364, 1.888, -4.557], [4.192, 3.996, -4.557], [4.5, 7.906, -4.557], [1.58, 3.888, -4.557], [7.111, 8.013, -4.557], [4.309, 0.045, -4.557], [4.382, 11.857, -4.557], [4.339, 10.824, -3.038], [4.352, 1.078, -3.038], [2.982, 4.062, -3.038], [5.709, 7.839, -3.038], [2.729, 9.947, -3.038], [5.962, 1.955, -3.038], [5.926, 9.839, -3.038], [2.766, 2.062, -3.038], [2.847, 5.996, -3.038], [5.844, 5.906, -3.038], [5.802, 4.873, -1.519], [2.89, 7.029, -1.519], [7.328, 10.013, -1.519], [1.364, 1.888, -1.519], [4.192, 3.996, -1.519], [4.5, 7.906, -1.519], [1.58, 3.888, -1.519], [7.111, 8.013, -1.519], [4.309, 0.045, -1.519], [4.382, 11.857, -1.519], [4.339, 10.824, 0.0], [4.352, 1.078, 0.0], [2.982, 4.062, 0.0], [5.709, 7.839, 0.0], [2.729, 9.947, 0.0], [5.962, 1.955, 0.0], [5.926, 9.839, 0.0], [2.766, 2.062, 0.0], [2.847, 5.996, 0.0], [5.844, 5.906, 0.0], [5.802, 4.873, 1.519], [2.89, 7.029, 1.519], [7.328, 10.013, 1.519], [1.364, 1.888, 1.519], [4.192, 3.996, 1.519], [4.5, 7.906, 1.519], [1.58, 3.888, 1.519], [7.111, 8.013, 1.519], [4.309, 0.045, 1.519], [4.382, 11.857, 1.519], [4.339, 10.824, 3.038], [4.352, 1.078, 3.038], [2.982, 4.062, 3.038], [5.709, 7.839, 3.038], [2.729, 9.947, 3.038], [5.962, 1.955, 3.038], [5.926, 9.839, 3.038], [2.766, 2.062, 3.038], [2.847, 5.996, 3.038], [5.844, 5.906, 3.038], [5.802, 4.873, 4.557], [2.89, 7.029, 4.557], [7.328, 10.013, 4.557], [1.364, 1.888, 4.557], [4.192, 3.996, 4.557], [4.5, 7.906, 4.557], [1.58, 3.888, 4.557], [7.111, 8.013, 4.557], [4.309, 0.045, 4.557], [4.382, 11.857, 4.557], [4.329, 10.894, 6.134], [4.27, 1.102, 6.069], [2.967, 4.098, 6.096], [5.753, 7.83, 6.003], [2.745, 9.954, 6.066], [5.856, 2.008, 6.018], [5.891, 9.807, 5.999], [2.711, 2.118, 6.153], [2.926, 6.014, 6.156], [5.978, 5.969, 5.992], [1.147, 2.049, 7.51], [7.251, 10.024, 7.454], [5.647, 5.32, 7.633], [1.475, 3.995, 7.521], [1.405, 0.157, 7.641], [7.13, 7.872, 7.651], [4.314, 4.063, 7.66], [4.295, 0.08, 7.606], [4.678, 7.218, 7.867], [2.853, 6.801, 7.86], [5.572, 9.87, 8.501], [2.736, 9.754, 8.825], [5.804, 8.118, 9.155], [4.154, 10.955, 9.222], [3.512, 0.435, 9.231], [2.769, 5.695, 9.423], [5.982, 5.224, 9.528], [3.032, 2.316, 9.388], [4.568, 3.59, 9.487], [1.781, 4.016, 9.522], [6.156, 2.487, 9.379], [7.524, 9.834, 10.405], [3.092, 5.481, 11.551], [6.03, 5.469, 11.589], [4.56, 6.928, 11.722], [5.986, 11.476, 11.71], [6.082, 2.457, 11.617], [7.503, 6.936, 11.794], [3.166, 2.526, 11.63], [1.72, 1.044, 11.738], [6.028, 8.344, 11.919], [4.635, 0.993, 11.723], [4.627, 9.867, 11.925], [3.21, 11.443, 11.908], [3.19, 8.36, 12.146], [1.684, 3.968, 13.66], [4.605, 3.955, 13.725], [4.584, 6.736, 13.87], [7.471, 6.776, 13.875], [4.604, 1.092, 13.769], [1.71, 1.127, 13.802], [4.624, 10.0, 13.954], [7.51, 9.968, 13.96], [6.013, 8.381, 15.404], [3.178, 8.383, 15.37], [3.136, 11.597, 15.433], [6.051, 2.519, 15.408], [6.06, 5.267, 15.482], [6.053, 11.58, 15.435], [3.156, 2.528, 15.371], [3.122, 5.277, 15.47], [4.59, 10.029, 16.719], [7.504, 9.994, 16.678], [4.582, 1.114, 16.833], [4.574, 3.824, 16.869], [4.585, 6.851, 16.741], [1.725, 1.102, 16.832], [1.716, 3.801, 16.869], [7.51, 6.89, 16.706], [6.067, 8.476, 18.224], [3.137, 8.447, 18.205], [3.122, 11.464, 18.372], [6.049, 2.434, 18.534], [6.06, 5.388, 18.259], [6.052, 11.447, 18.407], [3.145, 2.456, 18.578], [3.13, 5.379, 18.337], [4.554, 9.917, 20.127], [7.562, 9.862, 20.199], [4.576, 0.963, 20.38], [4.664, 4.045, 20.319], [4.621, 6.931, 19.932], [1.708, 0.933, 20.408], [1.63, 4.03, 20.252], [7.469, 6.931, 20.087]]}, "structure_relaxed_in_r2scan": {"lattice_angstrom": [[5.808, 0.0, 0.0], [2.884, 11.902, 0.0], [3.212, 2.895, 36.797]], "species": ["Cu", "Cu", "Cu", "Cu", "Cu", "Cu", "Cu", "Cu", "Cu", "Cu", "Cu", "Cu", "Cu", "Cu", "Cu", "Cu", "Ti", "Ti", "Ti", "Ti", "Ti", "Ti", "O", "O", "O", "Ti", "O", "Ti", "O", "Ti", "Ga", "O", "O", "Ga", "Ga", "O", "Ga", "Ga", "O", "O", "O", "O", "O", "Ga", "O", "O", "O", "Ga", "O", "Ga", "Ga", "Ga", "Ga", "Ga", "Ga", "O", "O", "O", "O", "O", "O", "Ga", "Ga", "Ga", "Ga", "O", "O", "O", "O", "O", "O", "Ga", "Ga", "Ga", "Ga", "O", "O", "O", "O", "O", "O", "Ga", "Ga", "Ga", "Ga", "O", "O", "O", "O", "O", "O", "Ga", "Ga", "Ga", "Ga", "O", "O", "O", "O", "O", "O", "Ga", "Ga", "Ga", "Ga", "O", "O", "O", "O", "O", "O", "Ga", "Ga", "Ga", "Ga", "O", "O", "O", "O", "O", "O", "Ga", "Ga", "Ga", "Ga", "O", "O", "O", "O", "O", "O", "Ga", "Ga", "Ga", "Ga", "O", "O", "O", "O", "O", "O", "Ga", "Ga", "Ga", "O", "O", "O", "O", "O", "O", "Ga", "O", "O", "Ga", "Ga", "Ga", "O", "O", "O", "Ga", "Ti", "O", "Ga", "Ti", "Ti", "O", "Ti", "Ti", "O", "Ti", "O", "Ti", "O", "O", "Ti", "Ti", "Ti", "Ti", "Ti", "Ti", "Ti", "Ti", "Ti", "Ti", "Cu", "Cu", "Cu", "Cu", "Cu", "Cu", "Cu", "Cu", "Cu", "Cu", "Cu", "Cu", "Cu", "Cu", "Cu", "Cu", "Ti", "Ti", "Ti", "Ti", "Ti", "Ti", "Ti", "Ti", "Ti", "Ti", "Ti", "Ti", "Ti", "Ti", "Ti", "Ti"], "cartesian_positions_angstrom": [[2.77, 5.602, -15.141], [6.008, 5.418, -15.209], [5.918, 2.706, -15.113], [2.929, 8.315, -14.943], [5.784, 11.358, -14.887], [2.906, 11.64, -14.905], [5.751, 8.54, -14.838], [2.595, 3.044, -14.846], [4.162, 1.32, -13.923], [4.418, 4.184, -13.968], [4.53, 6.702, -13.74], [1.654, 1.243, -13.652], [7.051, 6.908, -13.642], [7.378, 9.974, -13.547], [4.187, 10.018, -13.53], [2.768, 5.283, -12.706], [6.485, 3.611, -12.671], [2.94, 8.119, -12.264], [5.666, 0.138, -12.232], [5.732, 11.577, -12.112], [5.756, 8.306, -11.88], [3.557, 2.861, -11.946], [5.439, 2.193, -11.616], [5.927, 4.746, -11.284], [4.162, 7.881, -10.823], [4.359, 5.871, -10.843], [4.302, 11.799, -10.681], [7.121, 6.11, -10.744], [7.211, 11.804, -10.664], [1.272, 1.827, -10.617], [7.322, 9.779, -10.483], [2.776, 6.086, -9.337], [2.731, 1.892, -9.088], [4.345, 0.966, -9.12], [3.214, 3.902, -9.222], [5.715, 5.941, -9.15], [4.303, 10.826, -9.08], [5.81, 7.901, -9.049], [2.723, 9.925, -9.032], [5.919, 1.916, -9.021], [5.903, 9.927, -8.967], [1.624, 3.878, -7.685], [4.517, 7.912, -7.62], [2.919, 7.016, -7.724], [4.34, 11.854, -7.561], [4.221, 3.979, -7.588], [4.316, 0.032, -7.546], [5.84, 4.847, -7.662], [7.142, 8.012, -7.553], [1.367, 1.887, -7.544], [7.325, 10.02, -7.499], [4.35, 10.808, -6.056], [4.354, 1.107, -6.058], [2.986, 4.096, -6.093], [5.71, 7.799, -6.066], [2.748, 9.925, -6.038], [5.958, 1.987, -6.051], [5.928, 9.823, -6.046], [2.763, 2.078, -6.073], [2.87, 6.025, -6.134], [5.86, 5.872, -6.108], [5.802, 4.873, -4.557], [2.89, 7.029, -4.557], [7.328, 10.013, -4.557], [1.364, 1.888, -4.557], [4.192, 3.996, -4.557], [4.5, 7.906, -4.557], [1.58, 3.888, -4.557], [7.111, 8.013, -4.557], [4.309, 0.045, -4.557], [4.382, 11.857, -4.557], [4.339, 10.824, -3.038], [4.352, 1.078, -3.038], [2.982, 4.062, -3.038], [5.709, 7.839, -3.038], [2.729, 9.947, -3.038], [5.962, 1.955, -3.038], [5.926, 9.839, -3.038], [2.766, 2.062, -3.038], [2.847, 5.996, -3.038], [5.844, 5.906, -3.038], [5.802, 4.873, -1.519], [2.89, 7.029, -1.519], [7.328, 10.013, -1.519], [1.364, 1.888, -1.519], [4.192, 3.996, -1.519], [4.5, 7.906, -1.519], [1.58, 3.888, -1.519], [7.111, 8.013, -1.519], [4.309, 0.045, -1.519], [4.382, 11.857, -1.519], [4.339, 10.824, 0.0], [4.352, 1.078, 0.0], [2.982, 4.062, 0.0], [5.709, 7.839, 0.0], [2.729, 9.947, 0.0], [5.962, 1.955, 0.0], [5.926, 9.839, 0.0], [2.766, 2.062, 0.0], [2.847, 5.996, 0.0], [5.844, 5.906, 0.0], [5.802, 4.873, 1.519], [2.89, 7.029, 1.519], [7.328, 10.013, 1.519], [1.364, 1.888, 1.519], [4.192, 3.996, 1.519], [4.5, 7.906, 1.519], [1.58, 3.888, 1.519], [7.111, 8.013, 1.519], [4.309, 0.045, 1.519], [4.382, 11.857, 1.519], [4.339, 10.824, 3.038], [4.352, 1.078, 3.038], [2.982, 4.062, 3.038], [5.709, 7.839, 3.038], [2.729, 9.947, 3.038], [5.962, 1.955, 3.038], [5.926, 9.839, 3.038], [2.766, 2.062, 3.038], [2.847, 5.996, 3.038], [5.844, 5.906, 3.038], [5.802, 4.873, 4.557], [2.89, 7.029, 4.557], [7.328, 10.013, 4.557], [1.364, 1.888, 4.557], [4.192, 3.996, 4.557], [4.5, 7.906, 4.557], [1.58, 3.888, 4.557], [7.111, 8.013, 4.557], [4.309, 0.045, 4.557], [4.382, 11.857, 4.557], [4.324, 10.906, 6.158], [4.264, 1.081, 6.099], [2.961, 4.089, 6.113], [5.736, 7.827, 6.032], [2.736, 9.973, 6.052], [5.851, 1.988, 6.013], [5.878, 9.823, 5.972], [2.706, 2.097, 6.116], [2.912, 6.018, 6.129], [5.955, 5.957, 5.987], [1.134, 2.037, 7.526], [7.215, 10.013, 7.445], [5.598, 5.323, 7.633], [1.469, 3.982, 7.454], [1.388, 0.159, 7.645], [7.092, 7.904, 7.566], [4.261, 4.065, 7.667], [4.264, 0.054, 7.622], [4.669, 7.249, 7.806], [2.835, 6.876, 7.806], [5.505, 9.878, 8.498], [2.684, 9.676, 8.805], [5.793, 8.137, 9.164], [4.054, 10.954, 9.252], [3.463, 0.354, 9.295], [2.739, 5.806, 9.345], [5.97, 5.17, 9.49], [3.053, 2.237, 9.358], [4.604, 3.585, 9.529], [1.886, 4.047, 9.416], [6.212, 2.497, 9.347], [7.539, 9.996, 10.389], [3.156, 5.508, 11.388], [6.116, 5.589, 11.509], [4.583, 7.003, 11.637], [6.156, 11.472, 11.944], [6.157, 2.403, 11.546], [7.591, 7.034, 11.691], [3.26, 2.544, 11.516], [1.847, 1.036, 11.699], [6.083, 8.399, 11.906], [4.752, 0.98, 11.652], [4.686, 9.91, 11.875], [3.341, 11.454, 11.973], [3.215, 8.427, 12.116], [1.771, 4.027, 13.411], [4.704, 4.01, 13.505], [4.66, 6.783, 13.748], [7.542, 6.785, 13.77], [4.727, 1.19, 13.717], [1.812, 1.219, 13.74], [4.72, 9.972, 13.944], [7.585, 9.989, 13.947], [6.117, 8.339, 15.369], [3.231, 8.35, 15.325], [3.25, 11.628, 15.353], [6.143, 2.657, 15.319], [6.119, 5.291, 15.371], [6.126, 11.623, 15.362], [3.25, 2.661, 15.278], [3.221, 5.295, 15.353], [4.668, 10.01, 16.639], [7.592, 10.017, 16.623], [4.681, 1.199, 16.704], [4.66, 3.898, 16.819], [4.657, 6.833, 16.696], [1.806, 1.205, 16.715], [1.8, 3.898, 16.794], [7.596, 6.836, 16.67], [6.144, 8.472, 18.148], [3.214, 8.45, 18.157], [3.219, 11.529, 18.263], [6.137, 2.493, 18.527], [6.138, 5.402, 18.301], [6.125, 11.523, 18.271], [3.225, 2.514, 18.557], [3.212, 5.394, 18.381], [4.668, 9.967, 20.025], [7.599, 9.931, 20.071], [4.67, 0.944, 20.305], [4.736, 4.03, 20.333], [4.702, 6.992, 19.937], [1.787, 0.958, 20.329], [1.728, 4.059, 20.307], [7.549, 7.005, 20.062]]}}], "notes_on_the_results": {"notes": ["in cell 1 one or more of the contact's atoms have at least four O neighbours, as in their oxide, which the mixed layer's thickness can miss; the barrier is that of this reacted interface", "in cell 1 the two interfaces together hold much more O than the semiconductor's formula gives, as the search could add and remove atoms; a real contact with less O to draw on could have another barrier", "at electron barriers under 0.31 eV the Fermi level is inside r²SCAN's own conduction band, whose electrons may hold the barrier up", "in its cell the two crystals have mixed, so the interface isn't abrupt: the barrier there is that of the mixed layer found, and not of the contact's own crystal and face, and the interface energy includes the heat of that reaction, as far as this thin cell and short search let it go", "the search could add or remove atoms at the chemical potentials given, as if from a reservoir, and the interface energy includes what that gained; had the two crystals been their only source, with pure elements left over, the same cells would give −0.67 J/m², or less if those elements reacted in turn", "the valence edge is the highest level on the k-mesh, without spin–orbit coupling, so the gap and the hole barrier may be a little over this method's converged values"]}, "run_times": ["structure search with the learned potential PET-MAD, 2 runs (216 to 223 atoms): 1,082 to 1,344 s each on 16 vCPUs (AMD EPYC).", "r²SCAN relaxation (216 atoms): 826 s on 16 vCPUs (AMD EPYC).", "r²SCAN single point (216 atoms): 1,324 s on 16 vCPUs (AMD EPYC)."]}